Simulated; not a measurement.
{"formula": "PdBrCl3", "space_group": "P1", "property": "band gap", "method": {"name": "HSE06, without phonons or spin–orbit coupling, but for the values that name the coupling", "program": "dft", "known_error": "We have no test on such crystals, and in our tests on nine compounds of Pd, Pt or Ir without moments, none an oxide, fluoride or chloride, HSE06 missed the measured gap by 0.3 eV on average, either way."}, "notes": ["Coordinates of k are in the reciprocal axes of the conventional cell."], "values": {"band_gap_eV": 1.5, "gap_type": "indirect", "valence_top_at": "zone-boundary point k = (0.5, 0, 0)", "conduction_bottom_at": "zone-boundary point k = (0.5, 0, 0.5)", "least_direct_gap_eV": 1.55, "least_direct_gap_at": "zone-boundary point k = (0.5, 0.5, 0.5)", "band_gap_with_spin_orbit_eV": 1.48}, "structure": {"cell": {"a": 5.771, "b": 6.297, "c": 7.175, "alpha": 82.17, "beta": 78.81, "gamma": 78.49}, "sites": [["Pd", "1a", 0, 0, 0], ["Pd", "1a", 0.0986, 0.4902, 0.7538], ["Br", "1a", 0.1283, 0.1434, 0.264], ["Br", "1a", 0.7614, 0.3625, 0.423], ["Cl", "1a", 0.2396, 0.6789, 0.0825], ["Cl", "1a", 0.3068, 0.136, 0.7634], ["Cl", "1a", 0.4195, 0.6277, 0.5751], ["Cl", "1a", 0.6827, 0.8995, 0.2102], ["Cl", "1a", 0.7688, 0.3457, 0.9239], ["Cl", "1a", 0.884, 0.8418, 0.7564]], "relaxed_in": "r²SCAN+rVV10", "starting_structure": "a calculated one from the Alexandria database"}, "ground_state": {"method": "r²SCAN+rVV10", "program": "dft", "energy_above_hull_meV_per_atom": 47, "band_gap_eV": 0.6, "magnetic_order": "none"}, "notes_on_the_results": {"notes": ["The gap with spin–orbit coupling is HSE06's, less the 0.02 eV that the coupling takes from the gap in r²SCAN on this structure."]}, "run_times": {"this_property": ["HSE06 single point with band energies (10 atoms, 75 k-points, bands at 8 k-points): 80 s on 16 vCPUs (Intel Xeon).", "r²SCAN single point (10 atoms, 45 k-points): 16 s on 4 vCPUs (Intel Xeon).", "r²SCAN single point (10 atoms, 168 k-points): 12 s on 16 vCPUs (Intel Xeon).", "r²SCAN single point with band energies, 2 runs (10 atoms, 96 k-points): 11 s (bands at 37 k-points) and 24 s (bands at 276 k-points) on 16 vCPUs (Intel Xeon).", "r²SCAN single point with band energies (10 atoms, 96 k-points, bands at 15 k-points): 39 s on 4 vCPUs (Intel Xeon).", "r²SCAN+SOC single point with band energies (10 atoms, 72 k-points, with a search for the band edges over many further k-points): 71 s on 16 vCPUs (Intel Xeon).", "Together these used 56 vCPU-minutes.", "Of these, the runs added for a study of the band edges with spin–orbit coupling (methods run: r²SCAN, r²SCAN+SOC) used 35 vCPU-minutes.", "A calculation may also rest on runs that weren't added for it."]}}